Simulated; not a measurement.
{"formula": "BaMgF4", "space_group": "Cmcm", "property": "surface energy and band edges", "of": {"face": "(1 0 0)", "termination": "BaMgF4, with BaMgF4 at 2.08 Å beneath it as cut"}, "method": {"name": "r²SCAN on a slab, with HSE06 for the band edges that are marked so", "program": "dft", "known_error": "In our tests on ten faces, ionisation energies were on average 0.4 eV off in HSE06 and 0.8 in r²SCAN, and up to 1.1 and 1.7 too low (MgO), and seven faces' affinities 0.3 and 0.4 eV off on average, and up to 0.9 and 1.2; the surface energy is untested."}, "notes": ["The band edges are the crystal's own, and leave out the face's states in the gap.", "The cut breaks 19.5 Ba–F (2.64 to 3.25 Å) and 4.9 Mg–F (2.08 Å) bonds per nm², for the two new faces together.", "The slab is bare and stoichiometric. A learned potential (PET-OMat) chose its cut and starting positions, from which r²SCAN relaxed it, with its middle held. A reconstruction may have been missed.", "The remaining notes are on the crystal's structure and ground state.", "A real form can lie above another if it is made at high pressure or temperature. DFT can also misrank two forms, as r²SCAN puts rutile above anatase, and hcp Co above bcc.", "The gap of a halide in r²SCAN is typically 25 to 35% too narrow, by our tests."], "caution": "Some of these results are doubtful; see the notes after them.", "structure": {"cell": {"a": 4.153, "b": 14.263, "c": 5.751}, "sites": [["Ba", "4c", 0, 0.3563, 0.25], ["Mg", "4c", 0, 0.0914, 0.25], ["F", "4a", 0, 0, 0], ["F", "4c", 0, 0.5843, 0.25], ["F", "8f", 0, 0.1869, 0.0114]], "relaxed_in": "r²SCAN", "starting_structure": "a calculated one from the Materials Project", "slab": {"atoms": 96, "thickness_A": 16.6, "surface_cell": {"a": 5.75, "b": 14.26, "gamma": 90.0}}}, "values": {"surface_energy_J_per_m2": 0.58, "ionisation_energy_eV": 7.29, "electron_affinity_eV": -0.87, "ionisation_energy_hse06_eV": 8.33, "electron_affinity_hse06_eV": -1.09, "filled_surface_states_above_valence_top_eV": 0.31, "tensile_surface_stress_averaged_over_directions_N_per_m": 1.0, "outer_atoms_move_out_from_slab_middle_A": {"Ba": -0.06, "Mg": -0.15, "F": {"least": -0.19, "greatest": 0.15}}}, "ground_state": {"method": "r²SCAN", "program": "dft", "energy_above_hull_meV_per_atom": 12, "magnetic_order": "none"}, "notes_on_the_results": {"notes": ["Relaxed in a learned potential, the crystal itself gains a little by distorting, which may have lowered this surface energy by up to 0.04 J/m².", "The slab's lowest empty level lies 1.4 eV below the crystal's conduction band. It isn't counted as a state of the face, since it is bound by under 0.7 eV, if at all, and so probably spreads into the vacuum.", "The gap is wider than any in our tests, so the band edges may be off by more than in those.", "The remaining notes are on the crystal's structure and ground state.", "Another structure of this formula, a measured one (COD 2104451) in space group Cmc2_1, lies 8 meV per atom below the crystal."]}, "run_times": {"this_property": ["The learned potential PET-OMat, first guess at the structure, which DFT may not use (12 atoms): 10 s on 4 vCPUs (AMD EPYC).", "The learned potential PET-OMat, screening and relaxations of candidate slabs, 4 runs (at most 128 atoms): from 1.8 min (1 face) to 12 min (15 faces) on 16 vCPUs (AMD EPYC), summing to 21 min.", "r²SCAN relaxation in a fixed cell, 8 runs (cell with vacuum): from 15 s (36 atoms, 9 k-points, 4 steps) to 50 s (72 atoms, 8 k-points, 8 steps) on 16 vCPUs (AMD EPYC), summing to 4.3 min.", "r²SCAN single point, 8 runs (cell with vacuum): from 14 s (36 atoms, 12 k-points) to 48 s (96 atoms, 8 k-points) on 16 vCPUs (AMD EPYC), summing to 3.2 min.", "r²SCAN single point, 6 runs: from 12 s (12 atoms, 96 k-points) to 27 s (36 atoms, 6 k-points, cell with vacuum) on 4 vCPUs (AMD EPYC), summing to 1.9 min.", "r²SCAN single point with band energies, 4 runs (cell with vacuum): from 50 s (60 atoms, 12 k-points, bands at 22 k-points) to 2.2 min (96 atoms, 8 k-points, bands at 18 k-points) on 16 vCPUs (AMD EPYC), summing to 5.5 min.", "r²SCAN single point with band energies, 2 runs (12 atoms, bands at 1 k-point): 8 s (36 k-points) and 8 s (48 k-points) on 4 vCPUs (AMD EPYC).", "HSE06 single point with band energies (12 atoms, 36 k-points, bands at 1 k-point): 9 s on 16 vCPUs (AMD EPYC).", "HSE06 single point, 3 runs (cell with vacuum): from 31 s (48 atoms, 3 k-points) to 43 s (60 atoms, 3 k-points) on 16 vCPUs (AMD EPYC), summing to 1.9 min.", "Together these used 9.7 vCPU-hours.", "These runs were for 4 cuts of its faces together."]}}